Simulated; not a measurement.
{"series": "on α-cristobalite SiO₂(101) with 4.9 single silanols per nm²: first M(C₅H₅)(NMe₂)₃ binds at O–H and loses NMe₂ as HNMe₂; and in this step O₃ adds across a C–C bond of the grafted group's Cp", "what_changes": "the central atom M", "about": "These values are gathered from the members' own records, and the series may have further members that aren't given here. A pair of members is compared in the methods that have both. The methods disagree on it if two put it in opposite orders, each by more than any stated margin, and it's otherwise too close to tell if one is within that margin. Signs are counted likewise. A percentage is null where the mean size is within the margin. Agreement between methods doesn't show that they're right.", "quantities": [{"quantity": "the barrier from the lowest earlier minimum on the surface to the saddle, in eV", "methods_and_checks": ["Plane-wave PAW DFT on slabs in the DFT code, with no zero-point terms. A learned potential proposed the structures, r²SCAN+rVV10 converged them, and any other method is a single point on those. This sort of step hasn't been checked against measurements. Where 17 of our saddles' energies from the gas were set against experiments, mostly for small molecules on silicon and metals, r²SCAN+rVV10 was off by 0.38 eV on average (70% of their mean size), and too low in 16. On the same structures the error was 0.30 eV (55%) in rev-vdW-DF2, 0.28 eV (51%) in RPBE. RPBE has no dispersion term, so can put a state that dispersion binds, as it does a large adsorbed molecule, far too high. The methods' agreement is therefore also counted without it. A value “on a cluster” is a hybrid's on the slab, corrected to the named method on a cluster that is cut from it, and so isn't independent of that hybrid's."], "members": [{"member": "Hf", "note": "Its own record lists a doubt. The program warned of one of its states in HSE06-D3(BJ).", "r²SCAN+rVV10": 0.47, "HSE06-D3(BJ)": 0.63, "rev-vdW-DF2": 0.38, "RPBE": 0.69}, {"member": "Ti", "note": "Its own record lists a doubt.", "r²SCAN+rVV10": 0.84, "HSE06-D3(BJ)": 1.08, "rev-vdW-DF2": 0.68, "RPBE": 0.92}, {"member": "Zr", "note": "Its own record lists a doubt.", "r²SCAN+rVV10": 0.71, "HSE06-D3(BJ)": 0.95, "rev-vdW-DF2": 0.49, "RPBE": 0.75}], "agreement": {"margin": 0.03, "all methods but RPBE": {"on_each_member's_sign": {"agree": 3, "disagree": 0}, "on_each_pair's_order": {"agree": 3, "disagree": 0}}, "all methods": {"on_each_member's_sign": {"agree": 3, "disagree": 0}, "on_each_pair's_order": {"agree": 3, "disagree": 0}}, "HSE06-D3(BJ) against r²SCAN+rVV10": {"on_each_member's_sign": {"agree": 3, "disagree": 0}, "on_each_pair's_order": {"agree": 3, "disagree": 0}, "mean_difference": 0.213, "mean_absolute_difference_as_percent_of_the_mean_size": 31.7, "mean_absolute_difference_in_changes_between_members_as_percent_of_their_mean_size": 21.6}, "rev-vdW-DF2 against r²SCAN+rVV10": {"on_each_member's_sign": {"agree": 3, "disagree": 0}, "on_each_pair's_order": {"agree": 3, "disagree": 0}, "mean_difference": -0.157, "mean_absolute_difference_as_percent_of_the_mean_size": 23.3, "mean_absolute_difference_in_changes_between_members_as_percent_of_their_mean_size": 35.1}, "RPBE against r²SCAN+rVV10": {"on_each_member's_sign": {"agree": 3, "disagree": 0}, "on_each_pair's_order": {"agree": 3, "disagree": 0}, "mean_difference": 0.113, "mean_absolute_difference_as_percent_of_the_mean_size": 16.8, "mean_absolute_difference_in_changes_between_members_as_percent_of_their_mean_size": 48.6}}}, {"quantity": "the largest rise on the whole way from the reactants to the products, any desorption included, in eV", "methods_and_checks": ["Plane-wave PAW DFT on slabs in the DFT code, with no zero-point terms. A learned potential proposed the structures, r²SCAN+rVV10 converged them, and any other method is a single point on those. This sort of step hasn't been checked against measurements. Where 17 of our saddles' energies from the gas were set against experiments, mostly for small molecules on silicon and metals, r²SCAN+rVV10 was off by 0.38 eV on average (70% of their mean size), and too low in 16. On the same structures the error was 0.30 eV (55%) in rev-vdW-DF2, 0.28 eV (51%) in RPBE. RPBE has no dispersion term, so can put a state that dispersion binds, as it does a large adsorbed molecule, far too high. The methods' agreement is therefore also counted without it. A value “on a cluster” is a hybrid's on the slab, corrected to the named method on a cluster that is cut from it, and so isn't independent of that hybrid's."], "members": [{"member": "Hf", "note": "Its own record lists a doubt. The program warned of one of its states in HSE06-D3(BJ).", "r²SCAN+rVV10": 0.47, "HSE06-D3(BJ)": 0.63, "rev-vdW-DF2": 0.38, "RPBE": 0.69}, {"member": "Ti", "note": "Its own record lists a doubt.", "r²SCAN+rVV10": 0.84, "HSE06-D3(BJ)": 1.08, "rev-vdW-DF2": 0.68, "RPBE": 0.92}, {"member": "Zr", "note": "Its own record lists a doubt.", "r²SCAN+rVV10": 0.71, "HSE06-D3(BJ)": 0.95, "rev-vdW-DF2": 0.49, "RPBE": 0.75}], "agreement": {"margin": 0.03, "all methods but RPBE": {"on_each_member's_sign": {"agree": 3, "disagree": 0}, "on_each_pair's_order": {"agree": 3, "disagree": 0}}, "all methods": {"on_each_member's_sign": {"agree": 3, "disagree": 0}, "on_each_pair's_order": {"agree": 3, "disagree": 0}}, "HSE06-D3(BJ) against r²SCAN+rVV10": {"on_each_member's_sign": {"agree": 3, "disagree": 0}, "on_each_pair's_order": {"agree": 3, "disagree": 0}, "mean_difference": 0.213, "mean_absolute_difference_as_percent_of_the_mean_size": 31.7, "mean_absolute_difference_in_changes_between_members_as_percent_of_their_mean_size": 21.6}, "rev-vdW-DF2 against r²SCAN+rVV10": {"on_each_member's_sign": {"agree": 3, "disagree": 0}, "on_each_pair's_order": {"agree": 3, "disagree": 0}, "mean_difference": -0.157, "mean_absolute_difference_as_percent_of_the_mean_size": 23.3, "mean_absolute_difference_in_changes_between_members_as_percent_of_their_mean_size": 35.1}, "RPBE against r²SCAN+rVV10": {"on_each_member's_sign": {"agree": 3, "disagree": 0}, "on_each_pair's_order": {"agree": 3, "disagree": 0}, "mean_difference": 0.113, "mean_absolute_difference_as_percent_of_the_mean_size": 16.8, "mean_absolute_difference_in_changes_between_members_as_percent_of_their_mean_size": 48.6}}}, {"quantity": "the saddle's energy from the gas, in eV", "methods_and_checks": ["Plane-wave PAW DFT on slabs in the DFT code, with no zero-point terms. A learned potential proposed the structures, r²SCAN+rVV10 converged them, and any other method is a single point on those. This sort of step hasn't been checked against measurements. Where 17 of our saddles' energies from the gas were set against experiments, mostly for small molecules on silicon and metals, r²SCAN+rVV10 was off by 0.38 eV on average (70% of their mean size), and too low in 16. On the same structures the error was 0.30 eV (55%) in rev-vdW-DF2, 0.28 eV (51%) in RPBE. RPBE has no dispersion term, so can put a state that dispersion binds, as it does a large adsorbed molecule, far too high. The methods' agreement is therefore also counted without it. A value “on a cluster” is a hybrid's on the slab, corrected to the named method on a cluster that is cut from it, and so isn't independent of that hybrid's."], "members": [{"member": "Hf", "note": "Its own record lists a doubt.", "r²SCAN+rVV10": -0.21, "HSE06-D3(BJ)": 0.21, "rev-vdW-DF2": -0.2, "RPBE": 0.42}, {"member": "Ti", "note": "Its own record lists a doubt.", "r²SCAN+rVV10": -0.29, "HSE06-D3(BJ)": 0.1, "rev-vdW-DF2": -0.27, "RPBE": 0.31}, {"member": "Zr", "note": "Its own record lists a doubt.", "r²SCAN+rVV10": -0.23, "HSE06-D3(BJ)": 0.18, "rev-vdW-DF2": -0.21, "RPBE": 0.4}], "agreement": {"margin": 0.03, "all methods but RPBE": {"on_each_member's_sign": {"agree": 0, "disagree": 3}, "on_each_pair's_order": {"agree": 2, "disagree": 0, "too_close_to_tell": 1}}, "all methods": {"on_each_member's_sign": {"agree": 0, "disagree": 3}, "on_each_pair's_order": {"agree": 2, "disagree": 0, "too_close_to_tell": 1}}, "HSE06-D3(BJ) against r²SCAN+rVV10": {"on_each_member's_sign": {"agree": 0, "disagree": 3}, "on_each_pair's_order": {"agree": 2, "disagree": 0, "too_close_to_tell": 1}, "mean_difference": 0.407, "mean_absolute_difference_as_percent_of_the_mean_size": 167.1, "mean_absolute_difference_in_changes_between_members_as_percent_of_their_mean_size": 37.5}, "rev-vdW-DF2 against r²SCAN+rVV10": {"on_each_member's_sign": {"agree": 3, "disagree": 0}, "on_each_pair's_order": {"agree": 2, "disagree": 0, "too_close_to_tell": 1}, "mean_difference": 0.0167, "mean_absolute_difference_as_percent_of_the_mean_size": 6.8, "mean_absolute_difference_in_changes_between_members_as_percent_of_their_mean_size": 12.5}, "RPBE against r²SCAN+rVV10": {"on_each_member's_sign": {"agree": 0, "disagree": 3}, "on_each_pair's_order": {"agree": 2, "disagree": 0, "too_close_to_tell": 1}, "mean_difference": 0.62, "mean_absolute_difference_as_percent_of_the_mean_size": 254.8, "mean_absolute_difference_in_changes_between_members_as_percent_of_their_mean_size": 37.5}}}, {"quantity": "the adsorption energy, in eV", "methods_and_checks": ["Plane-wave PAW DFT on slabs in the DFT code, with no zero-point terms. A learned potential proposed the structures, r²SCAN+rVV10 converged them, and any other method is a single point on those. This sort of step hasn't been checked against measurements. Where 17 of our saddles' energies from the gas were set against experiments, mostly for small molecules on silicon and metals, r²SCAN+rVV10 was off by 0.38 eV on average (70% of their mean size), and too low in 16. On the same structures the error was 0.30 eV (55%) in rev-vdW-DF2, 0.28 eV (51%) in RPBE. RPBE has no dispersion term, so can put a state that dispersion binds, as it does a large adsorbed molecule, far too high. The methods' agreement is therefore also counted without it. A value “on a cluster” is a hybrid's on the slab, corrected to the named method on a cluster that is cut from it, and so isn't independent of that hybrid's."], "members": [{"member": "Hf", "note": "Its own record lists a doubt. In its adsorbed state the surface is already a radical, so the gas has begun to react. The program warned of one of its states in HSE06-D3(BJ).", "r²SCAN+rVV10": -0.68, "HSE06-D3(BJ)": -0.42, "rev-vdW-DF2": -0.58, "RPBE": -0.27}, {"member": "Ti", "note": "Its own record lists a doubt. In its adsorbed state the surface is already a radical, so the gas has begun to react.", "r²SCAN+rVV10": -1.13, "HSE06-D3(BJ)": -0.99, "rev-vdW-DF2": -0.95, "RPBE": -0.6}, {"member": "Zr", "note": "Its own record lists a doubt. In its adsorbed state the surface is already a radical, so the gas has begun to react.", "r²SCAN+rVV10": -0.93, "HSE06-D3(BJ)": -0.77, "rev-vdW-DF2": -0.7, "RPBE": -0.35}], "agreement": {"margin": 0.03, "all methods but RPBE": {"on_each_member's_sign": {"agree": 3, "disagree": 0}, "on_each_pair's_order": {"agree": 3, "disagree": 0}}, "all methods": {"on_each_member's_sign": {"agree": 3, "disagree": 0}, "on_each_pair's_order": {"agree": 3, "disagree": 0}}, "HSE06-D3(BJ) against r²SCAN+rVV10": {"on_each_member's_sign": {"agree": 3, "disagree": 0}, "on_each_pair's_order": {"agree": 3, "disagree": 0}, "mean_difference": 0.187, "mean_absolute_difference_as_percent_of_the_mean_size": 20.4, "mean_absolute_difference_in_changes_between_members_as_percent_of_their_mean_size": 26.7}, "rev-vdW-DF2 against r²SCAN+rVV10": {"on_each_member's_sign": {"agree": 3, "disagree": 0}, "on_each_pair's_order": {"agree": 3, "disagree": 0}, "mean_difference": 0.17, "mean_absolute_difference_as_percent_of_the_mean_size": 18.6, "mean_absolute_difference_in_changes_between_members_as_percent_of_their_mean_size": 28.9}, "RPBE against r²SCAN+rVV10": {"on_each_member's_sign": {"agree": 3, "disagree": 0}, "on_each_pair's_order": {"agree": 3, "disagree": 0}, "mean_difference": 0.507, "mean_absolute_difference_as_percent_of_the_mean_size": 55.5, "mean_absolute_difference_in_changes_between_members_as_percent_of_their_mean_size": 37.8}}}, {"quantity": "the reaction energy, in eV", "methods_and_checks": ["Plane-wave PAW DFT on slabs in the DFT code, with no zero-point terms. A learned potential proposed the structures, r²SCAN+rVV10 converged them, and any other method is a single point on those. This sort of step hasn't been checked against measurements. Where 17 of our saddles' energies from the gas were set against experiments, mostly for small molecules on silicon and metals, r²SCAN+rVV10 was off by 0.38 eV on average (70% of their mean size), and too low in 16. On the same structures the error was 0.30 eV (55%) in rev-vdW-DF2, 0.28 eV (51%) in RPBE. RPBE has no dispersion term, so can put a state that dispersion binds, as it does a large adsorbed molecule, far too high. The methods' agreement is therefore also counted without it. A value “on a cluster” is a hybrid's on the slab, corrected to the named method on a cluster that is cut from it, and so isn't independent of that hybrid's."], "members": [{"member": "Hf", "note": "Its own record lists a doubt.", "r²SCAN+rVV10": -1.06, "HSE06-D3(BJ)": -1.16, "rev-vdW-DF2": -0.83, "RPBE": -0.17}, {"member": "Ti", "note": "Its own record lists a doubt.", "r²SCAN+rVV10": -1.11, "HSE06-D3(BJ)": -1.28, "rev-vdW-DF2": -0.93, "RPBE": -0.5}, {"member": "Zr", "note": "Its own record lists a doubt.", "r²SCAN+rVV10": -0.88, "HSE06-D3(BJ)": -0.86, "rev-vdW-DF2": -0.68, "RPBE": 0.01}], "agreement": {"margin": 0.03, "all methods but RPBE": {"on_each_member's_sign": {"agree": 3, "disagree": 0}, "on_each_pair's_order": {"agree": 3, "disagree": 0}}, "all methods": {"on_each_member's_sign": {"agree": 2, "disagree": 0, "too_close_to_tell": 1}, "on_each_pair's_order": {"agree": 3, "disagree": 0}}, "HSE06-D3(BJ) against r²SCAN+rVV10": {"on_each_member's_sign": {"agree": 3, "disagree": 0}, "on_each_pair's_order": {"agree": 3, "disagree": 0}, "mean_difference": -0.0833, "mean_absolute_difference_as_percent_of_the_mean_size": 9.5, "mean_absolute_difference_in_changes_between_members_as_percent_of_their_mean_size": 82.6}, "rev-vdW-DF2 against r²SCAN+rVV10": {"on_each_member's_sign": {"agree": 3, "disagree": 0}, "on_each_pair's_order": {"agree": 3, "disagree": 0}, "mean_difference": 0.203, "mean_absolute_difference_as_percent_of_the_mean_size": 20.0, "mean_absolute_difference_in_changes_between_members_as_percent_of_their_mean_size": 21.7}, "RPBE against r²SCAN+rVV10": {"on_each_member's_sign": {"agree": 2, "disagree": 0, "too_close_to_tell": 1}, "on_each_pair's_order": {"agree": 3, "disagree": 0}, "mean_difference": 0.797, "mean_absolute_difference_as_percent_of_the_mean_size": 78.4, "mean_absolute_difference_in_changes_between_members_as_percent_of_their_mean_size": 121.7}}}]}